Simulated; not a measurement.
{"formula": "CuH10C10P2O2I", "space_group": "C2", "property": "band gap under pressure", "method": {"name": "r²SCAN+rVV10, from cells of slightly less and more volume with the shape and atoms relaxed, at 0 K", "program": "dft", "known_error": "In our tests of r²SCAN on nine mostly stiff crystals without moments, the gap's dE/d ln V was on average 1.0 eV from the measured one and its dE/dP 7 meV per GPa, though a soft crystal's error per GPa can be many times that."}, "notes": ["Its molecules, chains or layers are only weakly bound to one another, so the modulus, and any slope per GPa, is rough.", "The slopes leave out spin–orbit coupling, which can change them.", "The remaining notes are on the crystal's structure and ground state.", "r²SCAN binds monovalent Cu in halides too weakly against divalent Cu and the metal, by 0.3 to 0.5 eV for each Cu atom in our tests against measurement. So it makes the real CuCl, CuBr and CuI unstable, and halides with less Cu too stable.", "r²SCAN+rVV10 puts Cu's and Ag's filled d levels too high, so such a compound's gap is typically 0.6 to 1.1 eV too narrow, and can close."], "caution": "Some of these results are doubtful; see the notes after them.", "values": {"gap_slope_with_pressure_meV_per_GPa": -79.7, "gap_slope_with_log_volume_eV": 0.92, "least_direct_gap_slope_with_log_volume_eV": 1.32, "hydrostatic_bulk_modulus_GPa": 11.6}, "structure": {"cell": {"a": 21.268, "b": 7.343, "c": 4.028, "beta": 91.37}, "sites": [["Cu", "2a", 0, 0.0002, 0], ["H", "4c", 0.0609, 0.4568, 0.1776], ["H", "4c", 0.12, 0.8647, 0.6324], ["H", "4c", 0.1587, 0.6186, 0.0729], ["H", "4c", 0.2458, 0.1655, 0.604], ["H", "4c", 0.2475, 0.4727, 0.809], ["C", "4c", 0.0986, 0.3865, 0.0533], ["C", "4c", 0.1538, 0.0985, 0.7557], ["C", "4c", 0.1542, 0.4774, 0.9945], ["C", "4c", 0.2045, 0.2165, 0.7267], ["C", "4c", 0.2049, 0.3948, 0.8417], ["P", "4c", 0.0849, 0.1631, 0.9502], ["O", "4c", 0.1604, 0.9279, 0.6308], ["I", "2b", 0, 0.7652, 0.5]], "relaxed_in": "r²SCAN+rVV10", "starting_structure": "a measured one from the Crystallography Open Database"}, "ground_state": {"method": "r²SCAN+rVV10", "program": "dft", "energy_above_hull_meV_per_atom": 258, "band_gap_eV": 2.29, "band_gap_with_spin_orbit_eV": 2.25, "magnetic_order": "none"}, "notes_on_the_results": {"notes": ["With 2% less and more volume (steps of 0.02 in ln V), and the shape and atoms relaxed, the pressure changes by +0.25 and −0.21 GPa, which is a bulk modulus of 11.6 GPa. Each 1% of volume changes a by 0.43%, b by 0.32% and c by 0.24%, and the angles too.", "The r²SCAN+rVV10 gap changes by −18 meV when squeezed and by +19 meV when stretched, so dE/d ln V is 0.92 eV and dE/dP is −79.7 meV per GPa.", "The least direct gap changes by −27 meV when squeezed and by +26 meV when stretched, so its dE/d ln V is 1.32 eV and its dE/dP is −114.1 meV per GPa.", "A slope of under 1 eV in the volume is within the method's error, so even its sign is unsure."]}, "run_times": {"this_property": ["r²SCAN+rVV10 relaxation in a fixed cell, 9 runs (26 atoms, 120 k-points): from 19 s (1 step) to 60 s (6 steps) on 16 vCPUs, summing to 6.0 min.", "r²SCAN+rVV10 single point with band energies, 3 runs (26 atoms, 30 k-points, bands at 35 k-points): 12 to 19 s each on 16 vCPUs (AMD EPYC), summing to 43 s.", "Together these used 1.8 vCPU-hours."]}}